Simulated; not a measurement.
{"material": "amorphous SiO₂/largely crystalline HfO₂ with an oxide layer of 75% Y and 25% W", "family": "dipole layers between amorphous silica and largely crystalline hafnia", "design": {"dopant": "Y", "codopant": "W", "share": 25}, "added_cations_1e14_per_cm2": {"W": 1.81, "Y": 5.44}, "method": "Learned potentials made this structure. NEP89 quenched the two films, and PET-MAD relaxed them, and then, with every mass set to 25 u, melted the middle of the stack at 5000 K, held it at 3200 K for 4.5 ps, cooled it to 1400 K in 9 ps and then to 100 K, and relaxed it. r²SCAN at 500 eV (PAW, Γ point, dipole correction) then relaxed it for up to 12 steps, towards 0.12 eV/Å. Atoms tagged 0 stayed where the potentials put them, and those tagged 2 moved as one body. The undoped stacks' and crystalline oxides' values were calculated beforehand in the DFT code, with the same PAW files. A threshold shift is the vacuum step of a blank, which is the same stack with a layer of HfO₂, less this stack's.", "check_against_measurements": "This method missed its check: for six elements, differences between mean shifts were 0.32 V off, where 0.25 was allowed and predicting no change gives 0.44. That supports a large change's direction, and not its size. The other quantities are unchecked. No measured shift was compared for W. Measured with Y alone, in other stacks: −0.14 V for 0.1 nm of its oxide, and −0.22 V for 0.7 nm (Zheng et al., IEEE Transactions on Electron Devices, 2022).", "limits": "There is no silicon channel, gate metal or fixed charge, and the layer was put at the interface by hand. The potentials have no explicit long-range electrostatics. PET-MAD's energies favour large dipoles more than r²SCAN's do, so it probably exaggerates differences between layers. The slab's free faces can set its gap. The melt's height is fixed by an assumed volume for each oxide, which the added thickness mostly repeats.", "note": "This is one small glass. Its step scatters from glass to glass by 0.6 to 1.2 V, depending on the layer, so only the mean of many is a prediction. A state's shares are as the DFT code divides it among the atoms, and another division would give other shares.", "zero_of_the_shifts": "The blank only adds HfO₂ to HfO₂, which should shift nothing, yet its vacuum step lies 0.26 ± 0.05 V from that of the stack with no layer, for an unknown cause. So the zero of these shifts is unsure by about that much, and those from the blank were mostly more negative than the measured ones.", "threshold_shift_of_all_cells_V": {"mean": -0.401, "standard_error": 0.072, "cells": 128, "mean_from_the_stack_with_no_layer": -0.137}, "r2SCAN": {"vacuum_step_hafnia_less_silica_eV": -1.166, "slab_gap_eV": 3.491, "highest_filled_state_shares": {"O": 0.95, "Si": 0.0, "Hf": 0.05, "W": 0.0, "Y": 0.0}, "lowest_empty_state_shares": {"O": 0.41, "Si": 0.0, "Hf": 0.05, "W": 0.51, "Y": 0.03}, "threshold_shift_V": -0.354, "largest_force_left_eV_per_angstrom": 1.441, "dopants": {"W": {"effective_coordination_number": 3.97, "oxygen_bond_angstrom": 1.807, "share_of_its_oxygens_on_Si": 0.11, "share_of_its_oxygens_on_Hf": 0.56}, "Y": {"effective_coordination_number": 5.34, "oxygen_bond_angstrom": 2.283, "share_of_its_oxygens_on_Si": 0.31, "share_of_its_oxygens_on_Hf": 0.62}}, "Si_O_Si_bridges": 42, "oxygens_on_one_Si": 12, "O_O_bonds": 0}, "structure_from_the_learned_potentials": {"cell_angstrom": [10.5, 10.5, 30.0], "elements": "O Si O Si O O O Si O O Si Si O O Si Si O Si O Si O O O O O O Si O O Si Si O Si O O O O O O O O O Si O Si Si Si Si O O O O O O O O Si Si O O O O Si Si O O Si O O O O Si O O Hf O Hf O O O O O O O Hf Hf O Hf O O O O O O O O O O O Hf O Hf O O O Hf Hf O Hf O Hf O O O O Hf O O O O O Hf Hf Hf O Hf O Hf O O O O O Hf Hf O Hf Hf Hf O Hf O Hf O W O W O O O O O Y O O O O O O Y Y O O Y O Y Y", "tags": "10011010111001110001011000111001110010000001100101111000100010110011111012112111111111122212211122222221211122212221212122211111222121122221112211111111111111111111111", "positions_angstrom": [[8.006, 8.569, 12.632], [8.084, 5.656, 6.812], [2.458, 1.23, 8.009], [1.567, 2.048, 11.326], [4.189, 6.4, 10.166], [4.621, 7.228, 5.717], [0.165, 2.637, 11.837], [8.967, 0.831, 7.397], [3.698, 8.6, 11.816], [6.167, 8.144, 10.787], [5.368, 5.23, 12.802], [7.81, 8.662, 7.014], [7.625, 8.585, 8.647], [8.312, 6.728, 10.81], [3.41, 7.06, 11.459], [6.673, 9.259, 9.749], [8.011, 5.58, 8.441], [2.859, 3.557, 5.979], [8.404, 7.239, 6.485], [7.243, 7.397, 11.791], [5.014, 1.647, 7.455], [7.288, 10.358, 10.834], [8.686, 3.864, 13.138], [6.356, 9.006, 6.382], [0.539, 3.223, 8.177], [4.599, 8.04, 8.181], [6.385, 2.752, 11.247], [9.541, 4.536, 10.536], [6.468, 6.447, 12.796], [5.016, 5.669, 6.131], [3.93, 6.607, 8.607], [9.758, 9.75, 11.088], [1.25, 7.36, 9.476], [5.834, 4.258, 11.538], [9.648, 1.973, 6.448], [4.716, 5.544, 7.709], [1.335, 0.632, 10.592], [10.43, 6.488, 9.165], [6.643, 5.344, 6.047], [5.637, 10.237, 8.97], [2.336, 6.854, 8.365], [2.965, 3.714, 7.591], [6.07, 1.26, 8.602], [0.993, 3.213, 17.533], [8.429, 10.019, 11.975], [10.417, 3.417, 6.658], [4.815, 8.59, 6.651], [8.647, 3.717, 19.956], [9.85, 0.458, 8.691], [2.64, 1.752, 12.594], [5.42, 9.799, 13.941], [5.543, 4.404, 14.172], [1.826, 7.012, 10.968], [3.967, 4.629, 5.384], [7.546, 1.38, 7.955], [0.984, 8.976, 9.256], [2.285, 1.966, 14.271], [3.644, 0.997, 6.866], [3.87, 9.921, 6.436], [9.304, 4.615, 6.428], [2.293, 2.93, 10.149], [1.226, 3.705, 5.676], [9.052, 5.82, 9.705], [9.231, 3.45, 11.698], [8.76, 9.914, 6.609], [3.258, 1.998, 5.62], [0.199, 10.227, 9.866], [5.956, 1.847, 12.53], [5.724, 2.183, 9.878], [9.665, 8.455, 18.896], [8.686, 0.482, 13.218], [2.073, 2.758, 8.543], [8.019, 2.62, 20.921], [3.064, 9.068, 22.794], [4.554, 1.774, 17.026], [8.327, 7.69, 21.01], [1.312, 7.953, 23.079], [8.35, 10.097, 16.094], [4.628, 10.279, 16.933], [8.797, 2.731, 16.093], [1.145, 7.82, 20.924], [3.038, 9.28, 19.662], [5.041, 10.433, 20.513], [2.128, 6.312, 16.047], [3.115, 0.648, 20.516], [3.73, 3.771, 19.625], [2.525, 5.334, 19.835], [10.063, 0.04, 24.182], [8.311, 4.138, 24.608], [4.81, 4.137, 24.616], [5.408, 5.039, 19.512], [8.314, 1.332, 24.557], [1.314, 9.392, 24.606], [3.872, 3.967, 17.347], [8.082, 10.465, 20.764], [4.806, 2.566, 20.936], [10.062, 9.068, 22.793], [8.311, 9.39, 24.608], [4.812, 6.58, 24.558], [3.064, 5.288, 24.184], [10.059, 1.29, 22.597], [3.064, 0.037, 24.185], [1.309, 6.582, 24.551], [3.317, 1.717, 18.706], [1.308, 1.333, 24.554], [9.822, 9.797, 20.363], [2.017, 4.316, 16.274], [10.254, 3.74, 20.068], [6.562, 0.038, 24.184], [3.065, 3.818, 22.793], [8.31, 2.702, 23.082], [7.13, 10.021, 18.211], [6.558, 3.819, 22.795], [3.064, 1.291, 22.602], [4.813, 9.389, 24.611], [6.172, 9.862, 15.672], [6.557, 6.542, 22.602], [9.278, 7.398, 16.13], [6.56, 9.069, 22.792], [7.474, 5.126, 16.347], [10.062, 6.54, 22.598], [8.311, 7.953, 23.082], [6.561, 5.287, 24.186], [3.015, 7.27, 20.196], [6.38, 1.508, 15.952], [0.705, 2.203, 19.226], [9.529, 5.583, 18.198], [8.161, 8.362, 17.546], [1.315, 4.14, 24.608], [3.063, 6.541, 22.6], [4.816, 1.332, 24.56], [4.908, 7.607, 20.916], [8.314, 6.579, 24.552], [7.951, 1.339, 17.514], [6.601, 6.434, 20.535], [10.063, 3.816, 22.793], [4.812, 7.951, 23.083], [1.314, 2.702, 23.081], [10.063, 5.288, 24.181], [6.851, 7.246, 18.709], [6.536, 1.186, 20.491], [8.327, 3.349, 18.388], [4.811, 2.701, 23.085], [6.561, 1.293, 22.6], [0.565, 7.302, 15.666], [6.183, 1.885, 18.518], [9.041, 4.492, 16.837], [3.97, 7.19, 18.349], [8.156, 5.138, 20.494], [1.917, 3.526, 14.513], [3.565, 1.765, 15.267], [7.994, 2.604, 11.015], [5.408, 5.975, 17.389], [2.102, 2.669, 20.634], [10.449, 5.079, 15.79], [3.9, 5.96, 12.6], [1.113, 0.934, 14.572], [1.039, 0.385, 20.291], [0.452, 7.877, 14.015], [10.037, 6.43, 20.285], [5.078, 9.051, 18.744], [9.6, 0.963, 18.718], [0.929, 8.848, 16.381], [7.133, 2.907, 14.256], [6.311, 8.023, 16.419], [10.085, 10.054, 14.652], [4.554, 10.497, 12.251]]}, "structure_after_r2SCAN": {"cell_angstrom": [10.5, 10.5, 30.0], "elements": "O Si O Si O O O Si O O Si Si O O Si Si O Si O Si O O O O O O Si O O Si Si O Si O O O O O O O O O Si O Si Si Si Si O O O O O O O O Si Si O O O O Si Si O O Si O O O O Si O O Hf O Hf O O O O O O O Hf Hf O Hf O O O O O O O O O O O Hf O Hf O O O Hf Hf O Hf O Hf O O O O Hf O O O O O Hf Hf Hf O Hf O Hf O O O O O Hf Hf O Hf Hf Hf O Hf O Hf O W O W O O O O O Y O O O O O O Y Y O O Y O Y Y", "tags": "10011010111001110001011000111001110010000001100101111000100010110011111012112111111111122212211122222221211122212221212122211111222121122221112211111111111111111111111", "positions_angstrom": [[8.092, 8.576, 12.593], [8.084, 5.656, 6.812], [2.458, 1.23, 8.009], [1.516, 2.102, 11.236], [4.185, 6.411, 10.172], [4.621, 7.228, 5.717], [0.065, 2.566, 11.707], [8.967, 0.831, 7.397], [3.552, 8.623, 11.79], [6.185, 8.13, 10.788], [5.402, 5.246, 12.864], [7.81, 8.662, 7.014], [7.625, 8.585, 8.647], [8.365, 6.75, 10.818], [3.391, 7.064, 11.459], [6.658, 9.25, 9.741], [8.011, 5.58, 8.441], [2.859, 3.557, 5.979], [8.404, 7.239, 6.485], [7.27, 7.408, 11.78], [5.014, 1.647, 7.455], [7.427, 10.342, 10.697], [8.712, 3.742, 13.138], [6.356, 9.006, 6.382], [0.539, 3.223, 8.177], [4.599, 8.04, 8.181], [6.3, 2.728, 11.218], [9.487, 4.519, 10.499], [6.565, 6.409, 12.8], [5.016, 5.669, 6.131], [3.93, 6.607, 8.607], [9.896, 9.857, 11.199], [1.252, 7.354, 9.478], [5.8, 4.207, 11.651], [9.648, 1.973, 6.448], [4.716, 5.544, 7.709], [1.409, 0.682, 10.486], [10.43, 6.488, 9.165], [6.643, 5.344, 6.047], [5.637, 10.237, 8.97], [2.336, 6.854, 8.365], [2.965, 3.714, 7.591], [6.07, 1.26, 8.602], [0.882, 2.521, 17.09], [8.444, 10.035, 11.911], [10.417, 3.417, 6.658], [4.815, 8.59, 6.651], [8.592, 2.754, 19.474], [9.85, 0.458, 8.691], [2.545, 1.877, 12.512], [5.724, 9.353, 13.383], [5.552, 4.49, 14.295], [1.808, 6.951, 10.962], [3.967, 4.629, 5.384], [7.546, 1.38, 7.955], [0.984, 8.976, 9.256], [2.398, 1.939, 14.173], [3.644, 0.997, 6.866], [3.87, 9.921, 6.436], [9.304, 4.615, 6.428], [2.265, 3.025, 10.126], [1.226, 3.705, 5.676], [9.048, 5.831, 9.691], [9.169, 3.438, 11.638], [8.76, 9.914, 6.609], [3.258, 1.998, 5.62], [0.237, 10.252, 9.86], [5.84, 1.735, 12.416], [5.692, 2.253, 9.808], [9.656, 7.638, 18.562], [8.553, 0.544, 13.156], [2.073, 2.758, 8.543], [7.953, 1.608, 20.385], [3.013, 7.992, 22.26], [4.586, 1.013, 16.559], [8.248, 6.694, 20.511], [1.261, 6.878, 22.546], [8.314, 9.413, 15.817], [4.666, 9.519, 16.342], [9.061, 1.723, 15.668], [1.194, 6.77, 20.408], [2.997, 8.278, 18.994], [4.982, 9.399, 19.936], [1.82, 6.13, 16.161], [3.134, -0.251, 19.98], [3.787, 2.828, 19.104], [2.416, 4.393, 18.752], [10.012, -1.035, 23.649], [8.26, 3.063, 24.075], [4.759, 3.062, 24.082], [5.352, 4.08, 19.159], [8.263, 0.257, 24.024], [1.263, 8.317, 24.072], [3.972, 3.065, 16.994], [8.105, 9.46, 20.397], [4.682, 1.465, 20.412], [10.01, 7.993, 22.259], [8.26, 8.315, 24.075], [4.761, 5.506, 24.025], [3.012, 4.212, 23.651], [10.008, 0.216, 22.064], [3.013, -1.038, 23.651], [1.258, 5.507, 24.018], [3.221, 0.842, 18.153], [1.257, 0.258, 24.021], [9.873, 8.94, 20.063], [2.063, 4.125, 16.572], [10.204, 2.762, 19.597], [6.511, -1.037, 23.651], [3.014, 2.743, 22.26], [8.259, 1.627, 22.549], [7.074, 9.302, 18.005], [6.507, 2.744, 22.261], [3.013, 0.216, 22.069], [4.762, 8.314, 24.078], [6.294, 9.198, 15.145], [6.506, 5.466, 22.069], [9.308, 6.759, 15.859], [6.509, 7.994, 22.259], [7.704, 4.076, 15.876], [10.011, 5.465, 22.064], [8.26, 6.878, 22.548], [6.51, 4.212, 23.653], [3.004, 6.333, 19.482], [6.425, 0.86, 15.545], [0.699, 1.301, 18.724], [9.736, 4.72, 17.712], [8.138, 7.702, 17.276], [1.264, 3.065, 24.074], [3.012, 5.466, 22.067], [4.764, 0.257, 24.027], [4.808, 6.608, 20.356], [8.262, 5.504, 24.019], [7.92, 0.628, 17.145], [6.549, 5.492, 19.993], [10.012, 2.741, 22.26], [4.761, 6.876, 22.55], [1.263, 1.627, 22.547], [10.012, 4.213, 23.648], [6.919, 6.356, 18.17], [6.536, 0.082, 19.959], [8.29, 2.522, 17.908], [4.76, 1.626, 22.551], [6.51, 0.218, 22.067], [0.518, 7.286, 15.566], [6.058, 1.065, 18.05], [9.396, 3.586, 16.35], [4.104, 6.195, 17.655], [8.109, 4.174, 20.013], [2.564, 3.46, 14.734], [3.741, 1.043, 14.618], [7.913, 2.593, 11.009], [5.683, 5.186, 16.534], [2.071, 1.786, 20.135], [10.548, 4.335, 15.299], [3.964, 6.027, 12.634], [1.109, 1.085, 14.54], [1.089, -0.51, 19.801], [0.517, 7.882, 13.907], [9.96, 5.509, 19.774], [5.007, 8.148, 18.049], [9.552, 0.139, 18.337], [0.663, 8.874, 16.301], [7.28, 2.466, 14.053], [6.364, 7.363, 15.967], [10.082, 10.203, 14.568], [4.302, 10.5, 12.471]]}, "run_times": ["melt and quench of 2 cells with the learned potential PET-MAD, 64 runs (167 atoms): 2,083 to 6,681 s each on 4 vCPUs (AMD EPYC, Intel Xeon).", "r²SCAN relaxation, 128 runs (167 atoms): 107 to 625 s each on 16 vCPUs (AMD EPYC, Intel Xeon).", "HSE06 single point, 4 runs (167 atoms): 434 to 575 s each on 16 vCPUs (AMD EPYC)."]}